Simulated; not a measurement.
{"formula": "HoFeO3", "space_group": "Pnma", "property": "the electronic and static permittivities, Born charges and optical vibrations at Γ", "method": {"name": "the dielectric response, starting from the crystal as relaxed in r²SCAN+D4", "program": "our DFT code", "run_in": "r²SCAN+D4, with HSE06's ε∞", "as_run": ["Our DFT code calculated the vibrations at Γ and the Born charges in r²SCAN+D4, from the forces and the Berry phases with atoms moved, for the relaxed crystal, in its magnetic order. Perturbation theory here doesn't take that functional with spin, so the electronic permittivity is HSE06's, on the same structure. In our tests HSE06's electronic permittivity was 5% below the measured one in MnO, and 7 to 25% below PBEsol+U's in four oxides."], "by_quantity": ["birefringence: HSE06, on the structure from r²SCAN+D4, of the electrons alone, at long wavelengths; in size", "electronic permittivity: HSE06, on the structure from r²SCAN+D4", "refractive index: HSE06, on the structure from r²SCAN+D4, of the electrons alone, at long wavelengths"], "in_general": "Perturbation theory gives the electronic permittivity and, except in most magnets, the Born charges. Where it can't take the ground state's functional, another stands in. Harmonic vibrations give the ions' part. Against measurements, r²SCAN's electronic permittivity was typically 5% off (HSE06's 2%), at worst 31% high or 66% low, and the top frequency 3%. Across 120 crystals, r²SCAN's static permittivity was typically 4% off below 20, and 21% above. Our DFT code gives the electrons' response and force constants. A repeat uses VASP. Our own scripts take slopes where runs give only forces or Berry phases, impose symmetry and sum rules, find the modes, and apply Gonze and Lee's formulas.", "caveats": ["Our PAW files hold the 4f electrons of Ho in the core, as those of a trivalent ion, so its 4f moments and levels are left out unless a method treats that shell by name."]}, "notes": ["Our DFT code calculated the vibrations at Γ and the Born charges in r²SCAN+D4, from the forces and the Berry phases with atoms moved, for the relaxed crystal, in its magnetic order. Perturbation theory here doesn't take that functional with spin, so the electronic permittivity is HSE06's, on the same structure. In our tests HSE06's electronic permittivity was 5% below the measured one in MnO, and 7 to 25% below PBEsol+U's in four oxides."], "values": {"electronic_permittivity": "4.97 (in HSE06, on the structure from r²SCAN+D4)", "static_permittivity": 27.6, "refractive_index": "2.23 (in HSE06, on the structure from r²SCAN+D4)", "birefringence": "0.055 (in HSE06, on the structure from r²SCAN+D4)", "lowest_optical_vibration_at_Γ_in_cm⁻¹": "76 (in r²SCAN+D4)", "highest_vibration_at_Γ_without_the_longitudinal_shift_in_cm⁻¹": "634 (in r²SCAN+D4)", "highest_vibration_at_Γ_with_the_longitudinal_shift_in_cm⁻¹": 692}, "structure": {"cell": {"a": 5.577, "b": 7.553, "c": 5.221}, "sites": [["Ho", "4c", 0.0723, 0.25, 0.4795], ["Fe", "4a", 0, 0, 0], ["O", "4c", 0.459, 0.25, 0.6153], ["O", "8d", 0.1942, 0.5588, 0.691]], "relaxed_in": "r²SCAN+D4", "starting_structure": "a measured one from the Crystallography Open Database"}, "notes_on_the_results": {"notes": ["Electronic permittivity ε∞, with the ions held: 5.10 along a, 4.85 along b and 4.96 along c, with a mean of 4.97. Well below the gap and above the vibrations, the mean gives a refractive index of 2.230, and the birefringence is 0.055.", "Born charges in e, as means over directions: Ho +3.84, Fe +4.31, O1 −2.73 (principal values −3.39, −2.82 and −1.98), O2 −2.71 (principal values −3.55, −2.40 and −2.18).", "Static permittivity, with the ions free and the cell held: 26.5 along a, 28.7 along b and 27.6 along c, with a mean of 27.6. Of the 22.6 that the ions add to the mean, 3.66 comes from the vibration at 240 cm⁻¹ (kinetic energy 65% Fe and 33% O), 3.38 from that at 235 cm⁻¹ (58% O and 36% Fe) and 3.12 from that at 311 cm⁻¹ (53% Fe and 46% O). The lowest vibration that adds 0.1 or more is at 110 cm⁻¹ (78% Ho and 19% Fe), and adds 0.12. The polar vibrations' mean frequency, weighted by what each adds and taken over inverse squares, is 227 cm⁻¹.", "Optical vibrations at Γ, without the longitudinal shift, run from 76 to 634 cm⁻¹, and number 57. The lowest one's kinetic energy is 79% Ho and 12% O, and the highest one's 100% O. With the field that a long polar wave brings, the highest frequency in any direction is 692 cm⁻¹, and that vibration's kinetic energy is 81% O and 15% Fe.", "For comparison, the crystal was relaxed again and calculated wholly in PBEsol, with a U of 3.5 eV on Fe, without dispersion forces. Its volume there is 0.3% larger. That gives a mean electronic permittivity of 6.40 and a static one of 26.7, with the lowest vibration at 73 cm⁻¹."]}, "run_times": {"this_calculation": ["Our DFT code, r²SCAN+D4 finite-difference Γ-point phonons with their ground state (20 atoms, 72 k-points, spin-polarised): 12 min on 16 vCPUs (Intel Xeon).", "Our DFT code, r²SCAN+D4 single point with Berry-phase polarisation, 18 runs (20 atoms, 144 k-points, spin-polarised): 76 s to 3.1 min each on 16 vCPUs, summing to 38 min.", "Our DFT code, HSE06 single point (20 atoms, 24 k-points, spin-polarised): 2.3 min on 16 vCPUs (Intel Xeon).", "Our DFT code, HSE06 DFPT permittivity and Born charges with their ground state (20 atoms, 24 k-points, spin-polarised): 11 min on 32 vCPUs (Intel Xeon).", "Our DFT code, PBEsol+U single point (20 atoms, 54 k-points, spin-polarised): 40 s on 4 vCPUs (Intel Xeon).", "Our DFT code, PBEsol+U single point (20 atoms, 200 k-points, spin-polarised): 13 s on 16 vCPUs (AMD EPYC).", "Our DFT code, PBEsol+U relaxation (20 atoms, 54 k-points, spin-polarised, 6 steps): 23 s on 16 vCPUs (AMD EPYC).", "Our DFT code, PBEsol+U single point with band energies, 2 runs (20 atoms, 200 k-points, spin-polarised): 13 s (bands at 5 k-points) and 35 s (bands at 101 k-points) on 16 vCPUs.", "Our DFT code, PBEsol+U DFPT Γ-point phonons, permittivity and Born charges with their ground state (20 atoms, 72 k-points, 288-point k-mesh for the field's response in a reduced basis, spin-polarised): 13 min on 16 vCPUs (AMD EPYC).", "Together these used 24 vCPU-hours."]}}